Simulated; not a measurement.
{"formula": "Re2O7", "space_group": "P2_12_12_1", "property": "effective masses", "method": {"name": "r²SCAN+rVV10 without spin–orbit coupling or phonons, as the bare bands' conductivity masses, averaged over each edge's carriers at 300 K", "program": "The DFT code and BoltzTraP2 26.3.1"}, "notes": ["The layers lie in the ab plane.", "A carrier's mass is the harmonic mean over directions.", "The distance to the next band is the least at one k-point, among the states within 0.1 eV of the edge.", "Spin–orbit coupling on its heavy atoms can change the masses markedly.", "Values are capped at 50 mₑ. A heavier mass is only rough, and the interpolation's noise can make it far too light.", "Coordinates of k are in the reciprocal axes of the conventional cell.", "The remaining notes are on the crystal's structure and ground state.", "The gap in r²SCAN+rVV10 is typically 20 to 30% too narrow, by our tests.", "With spin–orbit coupling a gap in r²SCAN+rVV10 is usually too narrow, so it needn't be nearer the real one than the gap without."], "caution": "Some of these results are doubtful; see the notes after them.", "structure": {"cell": {"a": 5.391, "b": 12.309, "c": 15.021}, "sites": [["Re", "4a", 0.0758, 0.2341, 0.1339], ["Re", "4a", 0.0767, 0.4805, 0.8735], ["Re", "4a", 0.1671, 0.0282, 0.8564], ["Re", "4a", 0.1775, 0.7771, 0.1353], ["O", "4a", 0.018, 0.2563, 0.272], ["O", "4a", 0.0229, 0.5072, 0.738], ["O", "4a", 0.0259, 0.2133, 0.0242], ["O", "4a", 0.0173, 0.4479, 0.9809], ["O", "4a", 0.0471, 0.7296, 0.0404], ["O", "4a", 0.0315, 0.9854, 0.9518], ["O", "4a", 0.0597, 0.294, 0.6551], ["O", "4a", 0.0715, 0.0451, 0.3401], ["O", "4a", 0.2295, 0.0844, 0.6266], ["O", "4a", 0.2349, 0.8341, 0.3611], ["O", "4a", 0.2364, 0.409, 0.3825], ["O", "4a", 0.2124, 0.6214, 0.3415], ["O", "4a", 0.214, 0.8702, 0.6602], ["O", "4a", 0.2612, 0.3457, 0.1339]], "relaxed_in": "r²SCAN+rVV10", "starting_structure": "a measured one from the Crystallography Open Database"}, "values": {"electron_mass_mₑ": 6.2, "electron_masses_by_direction_mₑ": {"along a": 2.3, "along b": 24, "along c": "over 50"}, "electron_mass_within_layers_mₑ": 4.1, "electron_density_of_states_mass_mₑ": 9.8, "effective_density_of_conduction_states_at_300_K_per_cm3": 7.6e+20, "conduction_bottom_at": "zone-boundary point k = (0, 0.5, 0)", "distance_to_the_next_conduction_band_eV": 0.0, "hole_mass_mₑ": 9.0, "hole_masses_by_direction_mₑ": {"along a": 4.1, "along b": 22, "along c": 22}, "hole_mass_within_layers_mₑ": 7.0, "hole_density_of_states_mass_mₑ": 12, "effective_density_of_valence_states_at_300_K_per_cm3": 9.9e+20, "valence_top_at": "Γ", "distance_to_the_next_valence_band_eV": 0.0}, "ground_state": {"method": "r²SCAN+rVV10", "program": "dft", "energy_above_hull_meV_per_atom": 0, "magnetic_order": "none"}, "notes_on_the_results": {"notes": ["Electrons, whose edge lies at the zone-boundary point k = (0, 0.5, 0): 2.26 mₑ along a, 23.6 along b and 440 along c, with a harmonic mean of 6.16. Within the layers the mass runs from 2.26 mₑ along a to 23.6 along b, with a harmonic mean of 4.13. Their density-of-states mass, with all bands and valleys, is 9.75 mₑ. Two bands meet at the edge, to within 5 meV.", "The remaining notes are on the crystal's structure and ground state.", "The ground state's band edges weren't searched for again with spin–orbit coupling, so its gap with that may be too wide."], "on_the_method": {"known_error": "We have no test on bands as narrow as its electrons' and holes', whose masses depend strongly on the functional, and whose real carriers often hop as small polarons."}}, "run_times": {"this_property": ["r²SCAN+rVV10 single point with band energies, 7 runs (72 atoms, 12 k-points): from 31 s (bands at 18 k-points) to 4.2 min (bands at 160 k-points) on 16 vCPUs (AMD EPYC), summing to 19 min.", "BoltzTraP2, band interpolation and Boltzmann transport (72 atoms, 33 bands, 135 irreducible k-points): 7 s on 4 vCPUs (AMD EPYC).", "Together these used 5.0 vCPU-hours."]}}